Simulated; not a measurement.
{"formula": "Cs6Au2HCl3", "space_group": "C2/m", "property": "refractive index and optical absorption", "method": {"name": "r²SCAN+rVV10 by independent particles, moved to HSE06's gap, without excitons, local fields, phonons or spin–orbit coupling", "program": "dft", "known_error": "In our tests on 54 crystals with direct gaps over 1.2 eV, it missed the refractive index measured below the gap by 3% on average, while Abbe numbers were about a quarter too high, and absorption near the edge was often only half the measured."}, "notes": ["If p, d or f levels of Au form a band edge, spin–orbit coupling mixes them, which can brighten a weak or forbidden transition, though not one that parity forbids.", "The onsets share the error of HSE06's gap. In our tests on 150 semiconductors to which it gave 1 to 4 eV, HSE06 missed the measured gap by 0.3 eV on average, and was up to about 1 eV too narrow in ionic ones.", "Coordinates of k are in the reciprocal axes of the conventional cell.", "The remaining notes are on the crystal's structure and ground state.", "In our tests on compounds of Rh, Ir, Pd, Pt or Au with oxygen or a halogen, the gap in r²SCAN+rVV10 was typically 30 to 50% narrower than HSE06's, which may itself be too wide."], "values": {"refractive_index_at_long_wavelengths": 1.77, "electronic_permittivity": 3.12, "refractive_index_at_589_nm": 1.83, "refractive_index_at_589_nm_by_polarisation": {"perpendicular to the ab plane": 1.82, "along a": 1.83, "along b": 1.83}, "birefringence_at_long_wavelengths": 0.008, "birefringence_at_589_nm": 0.014, "abbe_number": 17, "onset_of_direct_absorption_at_1_per_μm_eV": 3.61, "onset_above_band_gap_eV": 0.25, "onset_of_direct_absorption_at_10_per_μm_eV": 4.41, "direct_absorption_at_589_nm_per_μm": 0, "efficiency_of_an_ideal_solar_cell_0.5_μm_thick_by_direct_absorption_percent": 0.8}, "structure": {"cell": {"a": 8.466, "b": 14.643, "c": 8.505, "beta": 109.44}, "sites": [["Cs", "4i", 0.2281, 0, 0.748], ["Cs", "8j", 0.24, 0.1573, 0.2497], ["Au", "4g", 0, 0.3351, 0], ["H", "2a", 0, 0, 0], ["Cl", "2d", 0, 0.5, 0.5], ["Cl", "4h", 0, 0.1736, 0.5]], "relaxed_in": "r²SCAN+rVV10", "starting_structure": "a calculated one from the Alexandria database"}, "ground_state": {"method": "r²SCAN+rVV10", "program": "dft", "energy_above_hull_meV_per_atom": 70, "magnetic_order": "none"}, "notes_on_the_results": {"notes": ["Every transition is moved up by 0.66 eV, which makes the least direct gap 3.36 eV, as in HSE06. That is also its band gap.", "The transition across r²SCAN+rVV10's least direct gap, at the zone-boundary point k = (0, 0, 0.5), is weak: its Kane energy 2|p|²/m is 0.08 eV, as a mean over polarisations. The first transition at that point whose mean Kane energy is 1 eV or more lies 1.00 eV higher.", "The polarisations' onsets lie close together: their spread, from where one reaches 1 per μm to where all do, is 0.02 eV.", "Up to 10 eV, the mean ε₂, smoothed by 0.1 eV, has 6 peaks, of which the lowest in energy and the most prominent are 0.33 at 3.7 eV, 3.6 at 4.6 eV, 2.6 at 6.4 eV and 1.9 at 9.2 eV."]}, "run_times": {"this_property": ["HSE06 single point with band energies (12 atoms, 3×3×3 k-mesh, bands at 6 k-points): 33 s on 16 vCPUs (Intel Xeon).", "r²SCAN+rVV10 single point with independent-particle optics (12 atoms, 32 k-points, 16-point k-mesh for the optics, 140 bands, k·p interpolation between the k-points): 82 s on 4 vCPUs (Intel Xeon).", "r²SCAN+rVV10 single point with independent-particle optics (12 atoms, 32 k-points, 1 k-point for the optics, 32 empty bands): 51 s on 4 vCPUs (Intel Xeon).", "Together these used 18 vCPU-minutes."]}}